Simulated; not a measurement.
{"formula": "Tm3B5O12", "space_group": "Pmna", "property": "point defect", "of": {"defect": "O vacancy", "site": ["O", "4h", 0, 0.2417, 0.9301]}, "method": {"name": "r²SCAN supercell at one k-point, searched from several starting structures in PBEsol, corrected for its size, and set against HSE06's band edges", "program": "VASP 6.6.1, with our DFT code for the band edges and the permittivity, and pydefect 0.10.1 for the correction", "known_error": "Seven anion vacancies' levels were 0.6 eV from measured ones on average; formation energies were 0.5 eV off for Schottky and Frenkel pairs, nearly all in halides, and a like calculation of neutral oxygen vacancies was 0.8 eV off."}, "notes": ["Aligned by the mean electrostatic potential, HSE06's valence-band top lies 0.82 eV below r²SCAN's, and its conduction-band bottom 0.38 eV above r²SCAN's, whose gap is 5.97 eV with the supercell's settings. The 4f electrons of Tm are held in the core, so any band edge, level or trapping that they would bring is left out. Unless it is said below, a deep level stays put while those edges move, so its depth changes by that edge's shift.", "The remaining notes are on the crystal's structure and ground state.", "The measured crystal that matches it was made under high pressure, and may be only metastable at normal pressure.", "Tm is calculated as trivalent, with its 4f electrons held in the core, so their moment and levels are left out. Its PAW file is pslibrary's, regenerated with an added f projector that was set by agreement with VASP.", "The gap in r²SCAN is usually too narrow, but the 4f levels that are left out, above all Pr's and Tb's, can really lie inside a wide gap, and make the real one narrower still."], "structure": {"cell": {"a": 12.738, "b": 4.569, "c": 12.42}, "sites": [["Tm", "4e", 0.1323, 0, 0], ["Tm", "8i", 0.1354, -0.0019, 0.3065], ["B", "4f", 0.3384, 0.5, 0], ["B", "4h", 0, 0.4567, 0.6263], ["B", "4h", 0, 0.4626, 0.8506], ["B", "8i", 0.2019, 0.4678, 0.1509], ["O", "4g", 0.25, 0.3402, 0.25], ["O", "4h", 0, 0.2417, 0.9301], ["O", "4h", 0, 0.2399, 0.3602], ["O", "4h", 0, 0.3034, 0.7386], ["O", "8i", 0.095, 0.3392, 0.1452], ["O", "8i", 0.0959, 0.3346, 0.5743], ["O", "8i", 0.2042, 0.2212, 0.8483], ["O", "8i", 0.2332, 0.3085, 0.4356]], "relaxed_in": "r²SCAN", "starting_structure": "a measured one from the Crystallography Open Database"}, "values": {"host_band_gap_eV": 7.17, "stable_charges": [2, 0, -1], "further_charges_may_be_stable": true, "transition_levels": [{"charges": "+2/0", "above_valence_band_eV": 4.26, "below_conduction_band_eV": 2.91}, {"charges": "0/-1", "above_valence_band_eV": 6.98, "below_conduction_band_eV": 0.19}], "formation_energy_with_fermi_level_at_valence_band_top_eV": {"+2": -5.42, "+1": -1.15, "0": 3.11, "-1": 10.09}, "formation_energy_with_fermi_level_in_mid_gap_eV": 1.75, "growth_for_these_energies": {"favours_the_defect": "most", "chemical_potentials_from_elements_at_0_K_eV": {"O": -4.21}, "in_equilibrium_with": ["the phases into which the crystal would decompose, in its place", "solid TmBO₃ (structure by analogy)", "solid B₆O from the Materials Project"]}, "opposite_growth": {"chemical_potentials_from_elements_at_0_K_eV": {"O": -1.1}, "in_equilibrium_with": ["the phases into which the crystal would decompose, in its place", "O₂ gas at 1000 K and 1 bar"], "adds_to_formation_energy_eV": 3.11}, "unpaired_electrons": {"+2": 0, "0": 0, "-1": 1}, "capture_of_a_carrier": {"charge_before": 0, "captures": "hole", "zero_phonon_line_eV": 4.26, "relaxation_energy_eV": 1.63, "mean_phonon_energy_meV": 89, "huang_rhys_factor": 18.4, "classical_barrier_to_nonradiative_capture_eV": 1.06, "emission_peak_if_radiative_eV": 2.63, "emission_width_at_300_K_eV": 0.93}}, "ground_state": {"method": "r²SCAN", "program": "our DFT code", "energy_above_hull_meV_per_atom": 5, "magnetic_order_without_4f_moments": "none"}, "notes_on_the_results": {"notes": ["Charges from +2 to −2 were calculated, in a supercell of 160 atoms whose images lie 9.1 Å apart. There, at one mean-value k-point, away from Γ, VASP relaxed ten defect structures with PBEsol, and then, with r²SCAN, the best at each charge that the defect held. A relaxation stops, often at its first step in the second functional, once it is predicted to gain under 4 meV more in the first or 8 meV in the second, and that gain is counted. One that runs out of steps may have up to 50 meV left. The size correction (after Kumagai and Oba) uses a static permittivity of 9.5 to 9.9 by axis. Of three sites it is on the one that is lowest at a charge of +2, by 0.21 and 0.96 eV in PBEsol. Its other charges were started only there, and on another site its levels may differ. Of the eight sites that O has, only three were calculated.", "The level (+2/0) takes more than one electron at once, but there the charge +1 lies 0.00 eV higher, so near that a negative U isn't shown.", "At a charge of +2, its nearest B (at first 1.41 Å away) moves about 0.4 Å outwards. At a charge of 0, its nearest B (at first 1.41 Å away) moves about 0.15 Å inwards. At a charge of −1, with one unpaired electron and 73% of the atoms' spin on two Tm, its nearest B (at first 1.41 Å away) moves about 0.15 Å inwards.", "These energies put the crystal 5 meV per atom above its competing phases of other formulas, which is within the functional's error, so it is taken as level with them, which narrows the chemical potentials' range or fixes them.", "At a charge of 0 the defect can capture a hole from the valence-band top, which frees 4.26 eV. The atoms then move, by 2.6 amu^½ Å in mass-weighted distance, and give 1.63 eV to phonons, so the emission peaks at 2.63 eV. Of that relaxation, 0.32 eV is the correction for the cell's size, mostly for the ions' polarisation beyond it. The motion and its forces are only those within the cell. By the forces that set off that motion, the phonons' mean energy is 89 meV, and so the Huang–Rhys factor is 18. That makes the band 0.90 eV wide at half its height in the cold, and 0.93 eV at 300 K. The two states' parabolas cross 1.1 eV up, which is the classical barrier to capture without light. Any error in HSE06's gap passes into these energies. This capture is at the level (+1/0), 4.26 eV above the valence-band top and 2.91 eV below the conduction-band bottom. That isn't among the levels above, since the state at a charge of +1 misses being stable by 0.00 eV where it comes nearest. In that state, with one unpaired electron and 70% of the atoms' spin on one B and two Tm, its nearest B (at first 1.41 Å away) moves about 0.15 Å outwards. Stiff modes rule the phonons' mean energy, so the Huang–Rhys factor is a lower bound. The hole is taken from its band's edge, though by this method it first traps itself in this crystal, by 1.05 eV, which would lower the zero-phonon line by as much. In our tests in GaN, this method's emission peaks were 0.15 to 0.9 eV too low.", "O₂ is taken as no richer than at 1000 K and 1 bar, and all else is at 0 K. With the Fermi level less than 2.71 eV above the valence-band top its energy is below zero, so it would form until it had pushed the Fermi level back.", "The level (0/−1) lies inside r²SCAN's own conduction band, and would leave the gap if it moved with that edge to HSE06's. By this method, the last electron at a charge of −1 is bound hardly more deeply, if at all, than one that traps itself in the perfect crystal, which gains 0.36 eV with its self-interaction avoided. So it may belong or pass to the host, and that charge may not be stable. HSE06 often makes so wide a gap too narrow, by a few tenths of an eV or, in the widest, by over 2 eV, so levels may lie further from one edge or both than is given, and one just inside the true gap may be missed. The edges' error also passes into the formation energies of charged states, and of those with a shallow or localised carrier."]}, "run_times": {"this_property": ["Our DFT code, r²SCAN single point (80 atoms, 12 k-points): 53 s on 16 vCPUs (Intel Xeon).", "Our DFT code, HSE06 single point with band energies (80 atoms, 8 k-points, bands at 2 k-points): 10 min on 32 vCPUs (Intel Xeon).", "Our DFT code, r²SCAN single point with band energies (80 atoms, 32 k-points, bands at 4 k-points): 40 s on 16 vCPUs (Intel Xeon).", "Our DFT code, r²SCAN DFPT Γ-point phonons, permittivity and Born charges with their ground state (80 atoms, 12 k-points): 76 min on 16 vCPUs (Intel Xeon).", "pydefect, finite-size charge corrections, 14 runs: 2 to 3 s each on 4 vCPUs, summing to 34 s.", "Its runs, timed or not, include those on the perfect crystal, and any on an element, but not those behind its hull of competing phases."]}}